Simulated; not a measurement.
{"formula": "Y2IrCuC", "space_group": "P4/mmm", "property": "optical response and colour of a metal", "method": {"name": "r²SCAN", "program": "dft", "known_error": "In our tests on 21 metals, its reflectance near 633 nm missed the measured one by 4 percentage points in the median, but by 19 to 28 in copper, TiN and AuAl₂, and in an earlier test by 38 in VN."}, "notes": ["The spectrum is that of independent particles, without local fields or spin–orbit coupling. The free electrons' damping isn't calculated, but taken as 0.1 eV. The transitions between bands are smeared by 0.1 eV, and their lifetimes, which would smooth peaks and dips, are left out.", "A reflectance is a flat surface's at normal incidence, and the colour is that of its mirror reflection in daylight. They and ε are means over polarisations. The film is free-standing and has that mean ε, and the sunlight is AM1.5G. The sphere is far smaller than the wavelength, and a value for a range is a mean over photon energy. The dip is the lowest clear local minimum from 390 to 750 nm, and its place is only rough.", "r²SCAN puts the filled d bands of Cu too high, so any transitions from them begin too low, in a true metal by some tenths of an eV.", "The lowest plasmon is taken as the first energy at which ε₁ rises through zero with an ε₂ under 2, or under 5 if that zero is sharp. The strongest peak of energy loss can lie far higher. Over 8 eV ε₁ often grazes zero, so the plasmon can be many eV wide, and another zero could have counted. Its energy hasn't been tested against measurement."], "structure": {"cell": {"a": 4.954, "c": 3.823}, "sites": [["Y", "2e", 0, 0.5, 0.5], ["Ir", "1a", 0, 0, 0], ["Cu", "1c", 0.5, 0.5, 0], ["C", "1b", 0, 0, 0.5]], "relaxed_in": "r²SCAN", "starting_structure": "a calculated one from the Alexandria database"}, "values": {"unscreened_plasma_energy_of_free_electrons_eV": 3.96, "least_unscreened_plasma_energy_over_polarisations_eV": 3.86, "polarisation_of_plasmon_and_onset": "none, as they are those of the mean ε", "lowest_plasmon_eV": 11.35, "interband_onset_eV": null, "reflectance_percent": {"450 nm": 46, "550 nm": 42, "633 nm": 43, "650 nm": 44}, "permittivity_at_633_nm": {"ε1": 2.4, "ε2": 13}, "dip_in_reflectance": {"wavelength_nm": 580, "reflectance_percent": 41}, "interband_ε2": {"0.5 eV": 26, "0.75 eV": 37, "1 eV": 24, "1.25 eV": 14, "1.5 eV": 14, "2 eV": 12, "3 eV": 11, "5 eV": 6.7}, "colour_CIELAB": {"L*": 72, "a*": 0, "b*": -3, "C*": 3}, "sunlight_absorbed_by_an_opaque_piece_percent": 50, "daylight_through_a_10_nm_film_percent": 33, "width_of_hyperbolic_range_eV": 0.0, "absorption_of_a_small_sphere_in_water_um2_per_um3": {"400 to 700 nm": 17, "700 to 1350 nm": 8.0}, "mean_interband_ε2_from_800_to_2500_nm": 23}, "ground_state": {"method": "r²SCAN", "program": "dft", "energy_above_hull_meV_per_atom": 44, "magnetic_order": "none"}, "notes_on_the_results": {"notes": ["The free electrons' plasma energy is 3.96 eV (3.9 across c and 4.2 along c). The mean ε₁ first rises through zero at 1.41 eV, but with an ε₂ of 14 that is too damped to count as a plasmon. The lowest zero that is sharp, or has little loss, is the plasmon at 11.35 eV.", "Up to 8 eV, the mean ε₂ of the transitions between bands has a local peak of 37 at 0.8 eV. It is already over 1 at 0.3 eV, the lowest energy that is looked at, so no onset is given. A clear window, in which it stays under 1 just above the plasmon, is looked for only where the plasmon lies under 5 eV.", "At 633 nm, by axis, ε is 4.5 + 11i across c and −1.7 + 15i along c. Depending on the polarisation, it reflects 39% across c and 51% along c, a contrast of 12 points.", "Between 0.5 and 5 eV, a small sphere of it in water absorbs with its most prominent peak at 1.22 eV, where its cross-section for each volume is 9.5 μm² per μm³ and ε is −0.22 + 9.5i for the polarisation that absorbs most. By 5 eV that cross-section has risen further, to 57. The sphere's plasmon needs ε₁ near −3.5 and a small ε₂.", "From 2.20 eV to 4.81 eV, ε₁ is negative for one polarisation and positive for another, and that is the widest of several such stretches. But to count as hyperbolic it has to be larger in size than ε₂ in both, and no such range is 0.05 eV wide. Within that stretch it comes nearest at 3.12 eV, where ε is 2.4 + 9.4i across c and −4.2 + 15i along c."]}, "run_times": {"this_property": ["r²SCAN single point with independent-particle optics (5 atoms, 576 k-points, 288-point k-mesh for the optics, 76 bands, k·p interpolation between the k-points): 49 s on 4 vCPUs (Intel Xeon)."]}}